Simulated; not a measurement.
{"formula": "Sc6Co5Ir", "space_group": "Cmmm", "property": "magnetic ground state among collinear orders", "method": {"name": "r²SCAN", "program": "dft", "known_error": "On metals of V to Ni other than oxides and halides in our tests, it told rightly whether a magnet has a net moment or is an antiferromagnet in 82 of 96, made strong magnets' net moments 14% too large on average, and gave moments to 13 of 22 that have no magnetic order. Its competing phases and elements may have used any of our builds. Put on one zero, their energies agreed within 0.13 meV per atom in nine of ten, but about one magnetic run in fifty ended in another state."}, "notes": ["The moments are spins alone, and a site's is that within a sphere whose radius is about 0.4 of its atom's shortest bond.", "A label such as Sc2 counts that element's sites, in the structure's order.", "The values with spin–orbit coupling rest on a further run, with no atom moved and the spins started along c. All the others leave it out.", "r²SCAN puts the magnetic metals Cr, Fe and Co too low in energy beside many of their compounds, so one that has been made can seem unstable, most of all where that element is among its competing phases.", "Plain r²SCAN's moments in the antiferromagnetic metals that we tested were about right where the measured ones are large, but 1 to 2 μB too high where those are about 2 μB or less. Plain r²SCAN also gives moments, small or large, to many metals that have no magnetic order."], "caution": "Some of these results are doubtful; see the notes after them.", "structure": {"cell": {"a": 4.447, "b": 13.358, "c": 6.353}, "sites": [["Sc", "4k", 0, 0, 0.2478], ["Sc", "8n", 0, 0.3325, 0.2486], ["Co", "2b", 0.5, 0, 0], ["Co", "4i", 0, 0.1663, 0], ["Co", "4j", 0, 0.1668, 0.5], ["Ir", "2c", 0.5, 0, 0.5]], "relaxed_in": "r²SCAN", "starting_structure": "a calculated one from the Alexandria database"}, "values": {"magnetic_order": "antiferromagnetic", "kind_of_order_is_decided_in_this_method": true, "net_moment_μB_per_formula_unit": 0.0, "site_moments_μB": {"Sc2": [0.04, -0.04], "Co1": [1.25, -1.25], "Co2": [1.19, -1.19], "Co3": [1.25, -1.25], "Ir": [0.14, -0.14]}, "with_spin_orbit": {"sizes_of_spin_moments_μB": {"Co": 1.22}}, "without_it_on_the_same_k_points": {"sizes_of_spin_moments_μB": {"Co": 1.22}}, "list_of_orders": [{"order": "spins opposed in none of the Co1–Co2 pairs at 3.15 Å, all of the Co2–Co3 pairs at 3.15 Å, none of the Co3–Co3 pairs at 3.15 Å and none of the Co1–Co2 pairs at 4.47 Å", "energy_meV_per_magnetic_atom": -13.1}, {"order": "the ground state's order (spins opposed in half of the Co1–Co2 pairs at 3.15 Å, none of the Co2–Co3 pairs at 3.15 Å, half of the Co3–Co3 pairs at 3.15 Å and all of the Co1–Co2 pairs at 4.47 Å)", "energy_meV_per_magnetic_atom": -10.6}, {"order": "parallel spins on Co1, Co2 and Co3", "energy_meV_per_magnetic_atom": 0}, {"order": "spins opposed in all of the Co1–Co2 pairs at 3.15 Å, none of the Co2–Co3 pairs at 3.15 Å, none of the Co3–Co3 pairs at 3.15 Å and all of the Co1–Co2 pairs at 4.47 Å", "energy_meV_per_magnetic_atom": 37}]}, "ground_state": {"method": "r²SCAN", "program": "dft", "energy_above_hull_meV_per_atom": 4}, "notes_on_the_results": {"notes": ["By their coarse meshes of k-points, the list's energies can be several meV off.", "Spins are opposed in half of the Co1–Co2 pairs at 3.14 Å and in half of the Co3–Co3 pairs at 3.14 Å. The spins form alternating (110) layers, 1.4 Å apart.", "This is the lowest state found from 31 collinear starts. The list's distances and energies, per Co, are from rougher runs with fewer k-points, on the structure relaxed from parallel spins. With the two compared states relaxed and with the full k-points, this state lies 15.8 meV per Co below the state whose large Co spins are parallel. The order that is lowest in the list ends 2.3 meV per Co above this one. The list leaves out further states, from +3.0 up.", "In its magnetic order, a distortion strains the crystal by up to 1.0%, which is averaged out in the structure that is given."]}}